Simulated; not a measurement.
{"formula": "CuAu3Zn4", "space_group": "R-3m", "property": "orbital make-up of the electronic states", "method": {"name": "r²SCAN, with Löwdin's projections of the states", "program": "our DFT code", "known_error": "In our tests on 61 crystals, our DFT code and VASP agreed within 0.05 eV on a centre and 1 point on a share nine times in ten, but another choice of orbitals often changes a share by 10 to 60% of itself, and typically moves a centre by 0.1 eV, or by 0.3 for an early metal's d and 0.7 for a metal's p."}, "notes": ["Our DFT code projects the states on free atoms' orbitals, made orthogonal by Löwdin's method, and our own script averages over energy, so counts and shares are approximate.", "A shell's centre is the mean energy of the middle 80% of its filled states, over all its element's atoms, and its marks are the means around their 10% and 90% points. Its count includes its share of the bonds, so a formally empty shell has one too.", "In our tests against measurement (in arXiv:1505.05245 and arXiv:2007.11150), r²SCAN put the d states of Zn and Cd 1.6 to 3.2 eV too high.", "Energies are from the Fermi level, and states are counted down to −12 eV, or −17 for Zn 3d. A shell may have gaps between its marks, so its centre is a mean and needn't be a level. Weight in a distant band can pull a mark far out, and the centre too.", "Densities of states are of both spins, and are converged to about 5%, except beside narrow peaks and in dips. Those at the Fermi level are averaged over about 0.1 eV, so beside a steep edge they take in its tail.", "These states are calculated without spin–orbit coupling, which would split Au 5d."], "caution": "Some of these results are doubtful; see the notes after them.", "values": {"filled_shells": {"Cu 3d": {"electrons_per_atom": 9.8, "centre_eV": -3.13, "lower_mark_eV": -4.2, "upper_mark_eV": -2.5}, "Au 5d": {"electrons_per_atom": 9.8, "centre_eV": -5.3, "lower_mark_eV": -7.4, "upper_mark_eV": -3.8}, "Zn 3d": {"electrons_per_atom": 10.0, "centre_eV": -7.91, "lower_mark_eV": -8.3, "upper_mark_eV": -6.8}}, "states_at_the_fermi_level_per_eV_per_atom": 0.24, "mean_states_per_eV_per_atom_in_ranges_from_the_fermi_level": {"−1.5 to 0 eV": 0.26, "−0.3 to 0 eV": 0.24, "0 to 0.3 eV": 0.23, "0 to 1.5 eV": 0.2}, "shares_at_the_fermi_level_percent": {"Au 5d": 9, "Cu 3d": 3, "Zn 3d": 1, "the rest": 87}, "states_at_the_fermi_level_per_eV_per_atom_of_its_element": {"Cu 3d": 0.058, "Au 5d": 0.056, "Zn 3d": 0.005}}, "structure": {"cell": {"a": 4.373, "c": 21.603}, "sites": [["Cu", "3a", 0, 0, 0], ["Au", "3b", 0, 0, 0.5], ["Au", "6c", 0, 0, 0.2539], ["Zn", "6c", 0, 0, 0.1227], ["Zn", "6c", 0, 0, 0.374]], "relaxed_in": "r²SCAN", "starting_structure": "a calculated one from the Alexandria database"}, "ground_state": {"method": "r²SCAN", "program": "our DFT code", "energy_above_hull_meV_per_atom": 20, "magnetic_order": "none"}, "notes_on_the_results": {"notes": ["Within 1.5 eV of the Fermi level the density of states, per eV and atom and averaged over about 0.1 eV, is highest (0.31) at the lower end of that range. Within 1.5 eV of the Fermi level it is lowest (0.18) at the upper end of that range.", "The rest of the states lies in shells that aren't named, such as most elements' outer s, or in no orbital, as between the atoms. At the Fermi level it is so large that the named shells are a poor description. Most metals' empty p shells aren't projected on, so their neighbours' counts and shares take in part of that weight."]}, "run_times": {"this_property": ["Our DFT code, r²SCAN single point with density of states (8 atoms, 10×10×10 k-mesh, 18×18×18 k-mesh for the density of states): 24 s on 16 vCPUs (AMD EPYC)."]}}